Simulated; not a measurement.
{"formula": "Pd2TaIn", "space_group": "P4/mmm", "property": "plasma frequency and Fermi velocity", "method": {"name": "r²SCAN", "program": "The DFT code and BoltzTraP2 26.3.1", "known_error": "In our tests on 28 metals, its plasma frequencies missed the measured ones by 13% in the median and were mostly too high, most of all in the magnets Fe and FeSn, at 1.7 and 2.6 times the measured."}, "notes": ["BoltzTraP2 interpolated the bands from 4752 irreducible k-points. The sums over the Fermi surface are at 300 K, without spin–orbit coupling. The plasma frequency is Drude's, unscreened. All electrons are taken to have one mean free path λ, which isn't calculated. Correlations that make electrons heavier are left out."], "values": {"plasma_frequency_eV": 6.11, "rms_fermi_velocity_1e5_m_per_s": 5.99, "resistivity_times_mean_free_path_1e-16_ohm_m2": 8.62, "lowest_plasma_frequency_eV": 5.81, "highest_plasma_frequency_eV": 6.25, "resistivity_times_mean_free_path_along_best_axis_1e-16_ohm_m2": 7.76, "resistivity_times_mean_free_path_along_worst_axis_1e-16_ohm_m2": 11.1}, "structure": {"cell": {"a": 2.941, "c": 7.741}, "sites": [["Pd", "2g", 0, 0, 0.2454], ["Ta", "1c", 0.5, 0.5, 0], ["In", "1d", 0.5, 0.5, 0.5]], "relaxed_in": "r²SCAN", "starting_structure": "a calculated one from the Alexandria database"}, "ground_state": {"method": "r²SCAN", "program": "dft", "energy_above_hull_meV_per_atom": 105, "magnetic_order": "none"}, "notes_on_the_results": {"notes": ["The plasma frequency is 6.25 eV in the ab plane and 5.81 along c, with a root mean square of 6.11. On their own k-mesh, these sums have 0.67 states per eV and atom at the Fermi level.", "The resistivity times λ is 7.76 × 10⁻¹⁶ Ω m² in the ab plane and 11.1 along c, with a harmonic mean of 8.62."]}, "run_times": {"this_property": ["r²SCAN single point with band energies, 7 runs (4 atoms, 845 k-points): from 10 s (bands at 115 k-points) to 16 s (bands at 693 k-points) on 4 vCPUs (AMD EPYC), summing to 88 s.", "r²SCAN single point with band energies, 4 runs (4 atoms, 845 k-points): from 9 s (bands at 1,584 k-points) to 12 s (bands at 1,768 k-points) on 16 vCPUs (AMD EPYC), summing to 40 s.", "BoltzTraP2, band interpolation and Boltzmann transport, 4 runs (4 atoms, 5 bands): from 9 s (115 irreducible k-points) to 31 s (1,768 irreducible k-points) on 4 vCPUs (AMD EPYC), summing to 64 s.", "BoltzTraP2, band interpolation and Boltzmann transport (4 atoms, 5 bands, 4,752 irreducible k-points): 96 s on 32 vCPUs (AMD EPYC).", "Together these used 72 vCPU-minutes."]}}